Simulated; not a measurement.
{"formula": "FrMgGaF6", "space_group": "Imma", "property": "spin–orbit splittings at the band edges", "method": {"name": "r²SCAN with spin–orbit coupling", "program": "dft", "known_error": "In our tests on 11 semiconductors with no atom heavier than tellurium, r²SCAN's split-off energies were typically 5% under the measured ones (in Carrier and Wei, arXiv:cond-mat/0403409), while its gaps are usually too narrow, and its spin splittings have had only one test against measurement (Sakano et al., arXiv:1205.3005)."}, "notes": ["The bands, and so the gap, were made self-consistent with spin–orbit coupling, with no atom moved.", "The crystal has an inversion, which with time reversal keeps every level twofold, so no band's spins are split.", "Coordinates of k are in the reciprocal axes of the conventional cell.", "The remaining notes are on the crystal's structure and ground state.", "Nearly all the compounds of Fr from which the hull is built are copies of like elements' compounds, so a missing competing phase is likelier than usual.", "The gap of a halide in r²SCAN is typically 25 to 35% too narrow, by our tests."], "values": {"r²SCAN_gap_without_the_coupling_eV": 6.63, "r²SCAN_gap_with_the_coupling_eV": 6.63, "valence_top_at": "near k = (0.58, 0, 0)", "conduction_bottom_at": "Γ", "valence_spin_splitting_meV": 0, "valence_spin_splitting_coefficient_α_eV_Å": 0, "conduction_spin_splitting_meV": 0, "conduction_spin_splitting_coefficient_α_eV_Å": 0}, "structure": {"cell": {"a": 7.264, "b": 7.289, "c": 10.274}, "sites": [["Fr", "4e", 0, 0.25, 0.6193], ["Mg", "4c", 0.25, 0.25, 0.25], ["Ga", "4a", 0, 0, 0], ["F", "4e", 0, 0.25, 0.3183], ["F", "4e", 0, 0.25, 0.937], ["F", "16j", 0.184, 0.054, 0.1216]], "relaxed_in": "r²SCAN", "starting_structure": "a guess, made by putting other elements into another crystal's structure, with its cell estimated from like compounds, by learned potentials and a fit to DFT's volumes"}, "ground_state": {"method": "r²SCAN", "program": "dft", "energy_above_hull_meV_per_atom": 0, "magnetic_order": "none"}, "notes_on_the_results": {"notes": ["Without the coupling, neither edge is a threefold level that lies clear of the other bands, so no split-off energy is given."]}, "run_times": {"this_property": ["r²SCAN+SOC single point with band energies (18 atoms, 48 k-points, with a search for the band edges over many further k-points): 3.8 min on 16 vCPUs (Intel Xeon)."]}}